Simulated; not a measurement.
{"fragment": "CH3CH(CH3)NCHCHNH", "formula": "C5H10N2", "face": "NiSi(111)", "about": "Part of a network of reactions for the thermal atomic layer deposition of NiSi on itself. The slab was cut from the crystal at rev-vdW-DF2's lattice (a = 5.156, b = 3.364, c = 5.600 Å), and is 8.2 Å thick, with its lowest 57% of atoms held and Ni and Si outermost. In rev-vdW-DF2 it had the lowest surface energy, by only 1 to 3%, of 39 endings of 9 low-index faces that aren't polar, each in its smallest cell, at chemical potentials midway between those of the film's equilibria with its two neighbouring solids. In rev-vdW-DF2's tests of this slab with Cl, CO and an adatom, a finer k-mesh than the energies' moved an energy of adsorption by up to 0.01 eV (0.8%), a wider cell (where the site was the same) by 0.009 eV (0.7%), and more held layers by 0.03 eV (2.3%), where the percentages are of those energies' mean size.", "method": "Plane-wave PAW DFT. rev-vdW-DF2 made the structures and vibrations, from starts that learned potentials proposed, and r²SCAN+rVV10, optB88-vdW and RPBE are single points on those structures. optB88-vdW is close kin to rev-vdW-DF2, so their agreement shows little, and RPBE has no dispersion, so it binds large fragments too weakly. A star marks what is adsorbed. Each fragment is alone in its cell on a clean face, where a film that grows is crowded and rough. Energies are electronic, with no zero-point energy unless they say so. The slab is Ni42Si48, with its lowest 51 atoms held, in a cell of 1.16 nm² by 25 Å, with a dipole correction. Its k-mesh is 2×2 shifted for structures and 3×3 shifted for energies, which are extrapolated from a Gaussian smearing of 0.2 eV. Each energy had a search for lower electronic states. rev-vdW-DF2's also tested for a magnet, and the other methods have spin only where it found one. Free molecules and solids were relaxed in rev-vdW-DF2 too, in cells and meshes of their own, and each method has one cutoff for them and the slab. Atoms count as bonded within 1.22 times the sum of their covalent radii plus 0.1 Å, and hollows of different stacking aren't told apart. Wavenumbers are with the slab held still, so by the reduced mass the stretch of a bond to one of its atoms is too low, by up to about half where that atom is much the lighter.", "search": "The learned potential PET-MAD relaxed 112 starts, which were made by docking it at random sites. It then tried 96 changes to the lowest. Another learned potential relaxed 144 more starts. DFT relaxed 4 of the proposed structures.", "known_errors": ["Against 9 binding energies of H, O and small molecules on Ru, Rh and Ir, derived from measurements, the mean absolute error was 0.33 eV (29% of the mean size) in rev-vdW-DF2, 0.49 (43%) in r²SCAN+rVV10, 0.33 (29%) in optB88-vdW and 0.29 (25%) in RPBE. In rev-vdW-DF2, all of them were too strong. RPBE's error is mostly that of NH₃ and two alkanes, which it binds too weakly or not at all. In rev-vdW-DF2, 7 differences between them of over 0.2 eV (0.61 on average) were 25% off, and 100% had the right sign. So rev-vdW-DF2 missed our pass mark (0.2 eV and 25%, with differences under 50% off and 85% right in sign). Trends between faces are barely tested. No measured case had a halogen, a precursor or a large ligand, or was on Mo or a compound.", "A random 75 early fragments were searched again, about three times as hard and from another seed. In rev-vdW-DF2 that found a state over 0.1 eV lower (3% of a mean formation energy) in 6 of them, by at most 0.8 eV. The larger ones among them had had about 50 to 65 starts on PET-MAD, where later ones have 112."], "adsorption_energy_eV": {"reaction": "CH3CH(CH3)NCHCHNH(g) → CH3CH(CH3)NCHCHNH*", "rev-vdW-DF2": -3.61, "r²SCAN+rVV10": -4.14, "optB88-vdW": -3.56, "RPBE": -1.89, "range": "2.25 eV, 68% of their mean size (0.58 eV without RPBE)", "signs": "agree"}, "formation_energy_eV": {"reaction": "5 CH4(g) + 2 NH3(g) → CH3CH(CH3)NCHCHNH* + 8 H2(g)", "rev-vdW-DF2": 2.92, "r²SCAN+rVV10": 3.24, "optB88-vdW": 2.86, "RPBE": 5.41, "range": "2.55 eV, 71% of their mean size (0.38 eV without RPBE)", "signs": "agree"}, "desorption": {"about": "Whole, by detailed balance with an ideal gas, assuming that every collision sticks with no barrier, on 15 sites a nm². It may react sooner. The adsorbate's atoms vibrate harmonically on a rigid slab, with imaginary modes and those under 50 cm⁻¹ raised to that, which understates the entropy of what is loosely bound.", "°C": [200, 300, 400], "rev-vdW-DF2_zero_point_change_on_adsorbing_eV": 0.06, "free_energy_of_adsorption_at_10_Pa_eV": {"rev-vdW-DF2": [-2.01, -1.68, -1.35], "r²SCAN+rVV10": [-2.54, -2.2, -1.88], "optB88-vdW": [-1.96, -1.63, -1.3], "RPBE": [-0.29, 0.04, 0.37]}, "log10_rate_constant_per_s": {"rev-vdW-DF2": [-17.5, -10.9, -6.3], "r²SCAN+rVV10": [-23.1, -15.5, -10.2], "optB88-vdW": [-16.9, -10.4, -5.9], "RPBE": [0.8, 4.3, 6.6], "range": [23.9, 19.8, 16.8], "range_without_RPBE": [6.2, 5.1, 4.3]}}, "in_rev-vdW-DF2": {"bonded": "N to 1 Si; C to 1 Si (×2); N to 1 Ni and 1 Si", "bonds_to_the_slab_Å": {"N11–Si(s)": [1.77], "C12–Si(s)": [1.94], "C14–Si(s)": [1.93], "N16–Si(s)": [1.85], "N16–Ni(s)": [2.09]}, "own_bonds_Å": {"C1–C5": 1.53, "C5–C7": 1.53, "C5–N11": 1.48, "N11–C12": 1.47, "C12–C14": 1.55, "C14–N16": 1.49}, "bader_charge_e": -2.5, "bader_charges_e": {"C1": 0.02, "C5": 0.36, "C7": 0.01, "N11": -1.37, "C12": -0.25, "C14": -0.31, "N16": -1.34}, "work_function_eV": {"clean": 4.92, "with_it": 3.99}, "d_band_centre_of_the_bonded_atoms_when_clean_eV": -1.9, "largest_move_of_a_slab_atom_Å": 0.79, "wavenumbers_cm-1": "33 74 113 174 213 241 271 293 350 394 411 448 482 518 557 614 665 715 843 902 913 939 946 960 975 1034 1087 1105 1135 1156 1203 1252 1296 1298 1332 1348 1367 1426 1431 1444 1450 2881 2888 2901 2925 2930 2992 2999 3006 3016 3343", "poses_and_their_eV_above_it_on_the_structures_mesh": [["N to 1 Si; C to 1 Si (×2); N to 1 Ni and 1 Si", 0.0], ["N to 1 Ni and 1 Si; C to 1 Si (×2); N to 1 Si", 0.42], ["N to 1 Si (×2); C to 1 Si", 0.53]], "structure_Å": "C1 0.00 0.00 3.26; H2 -1.07 0.15 3.08; H3 0.56 0.73 2.65; H4 0.20 0.20 4.32; C5 0.44 -1.42 2.89; H6 -0.09 -2.14 3.54; C7 1.94 -1.61 3.09; H8 2.20 -1.43 4.14; H9 2.51 -0.90 2.47; H10 2.25 -2.63 2.82; N11 0.05 -1.75 1.50; C12 -1.35 -2.12 1.30; H13 -1.97 -1.72 2.12; C14 -1.60 -3.65 1.13; H15 -1.28 -4.19 2.04; N16 -3.02 -3.97 0.84; H17 -3.59 -4.00 1.70; Si(s) 0.94 -1.37 0.03; Si(s) -2.00 -1.42 -0.40; Si(s) -0.49 -4.24 -0.34; Si(s) -3.43 -5.30 -0.38; Ni(s) -4.21 -2.86 -0.47"}, "notes_on_the_results": {"doubts": ["It moves an atom of the slab by 0.79 Å, so it doesn't simply lie on the face as that was cut."]}, "run_times": ["a search for a fragment's poses with the learned potential PET-MAD (107 atoms): 1,038 s on 16 vCPUs (AMD EPYC).", "relaxations with a learned potential, and not DFT (107 atoms): 31 s on one shared H100.", "rev-vdW-DF2 relaxation of a slab, 5 runs (90 to 107 atoms): 40 to 377 s each on 16 vCPUs (AMD EPYC, Intel Xeon).", "rev-vdW-DF2 single point on a slab, with a search for lower electronic states, 3 runs (90 to 107 atoms): 27 to 278 s each on 16 vCPUs (AMD EPYC).", "r²SCAN+rVV10 single point on a slab, with a search for lower electronic states, 2 runs (90 to 107 atoms): 126 to 147 s each on 16 vCPUs (AMD EPYC).", "optB88-vdW single point on a slab, with a search for lower electronic states, 2 runs (90 to 107 atoms): 44 to 55 s each on 16 vCPUs (AMD EPYC).", "RPBE single point on a slab, with a search for lower electronic states, 2 runs (90 to 107 atoms): 29 to 46 s each on 16 vCPUs (AMD EPYC).", "rev-vdW-DF2 force constants of an adsorbate by finite differences in the DFT code, 3 runs (107 atoms): 426 to 949 s each on 16 vCPUs (AMD EPYC)."]}